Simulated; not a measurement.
{"formula": "ZrW2O8", "space_group": "P2_13", "property": "formation and cohesive energy", "units": {"formation energy": "eV per atom", "cohesive energy": "eV per atom"}, "notes": ["The measured volume is a single paper's, mostly at room temperature, and other papers' can differ from it by 1 or 2%.", "These energies are for 0 K, without zero-point motion, and without spin–orbit coupling unless their method names it.", "The starting structure is a measured one from the Crystallography Open Database, with 44 atoms in the primitive cell.", "The ground states with a U are in PBE+U (U = 6.2 eV on W).", "A method without structure_from relaxed the crystal itself. Its time sums all of its runs on this crystal, with any search of magnetic orders. A method with structure_from starts from that ground state, whose runs its time leaves out, and so does one with relaxed_again_from, which then relaxes the crystal by its own method. Runs on elements and free atoms, which many crystals share, are mostly left out too. Machines differ, so like runs' times can differ severalfold. K-points are counted before symmetry."], "caution": "Some of these results are doubtful; see the notes after them.", "calculated": {"the local density approximation": [{"method": "LDA", "program": "our DFT code", "notes": ["Its PAW files were made for PBE, and in tests two programs' LDA formation energies typically differed by 0.01 eV per atom, and by 0.02 in oxides."], "values": {"formation energy": -2.711}, "volume_above_measured_percent": -1.1, "vCPU_hours": 0.49, "longest_run": "Our DFT code, LDA single point (44 atoms, 3×3×3 k-mesh, spin-polarised): 37 s on 4 vCPUs (AMD EPYC)"}], "GGAs": [{"method": "BLYP", "program": "our DFT code", "values": {"formation energy": -2.722}, "volume_above_measured_percent": 6.9, "vCPU_hours": 0.5, "longest_run": "Our DFT code, BLYP single point (44 atoms, 3×3×3 k-mesh, spin-polarised): 38 s on 4 vCPUs (AMD EPYC)"}, {"method": "PBE", "program": "VASP 6.6.1", "values": {"formation energy": -2.507}, "volume_above_measured_percent": 4.4}, {"method": "PBE", "program": "our DFT code", "values": {"formation energy": -2.511}, "volume_above_measured_percent": 4.3, "vCPU_hours": 0.55, "longest_run": "Our DFT code, PBE single point with band energies (44 atoms, 3×3×3 k-mesh, bands at 34 k-points): 41 s on 16 vCPUs (AMD EPYC)"}, {"method": "PBEsol", "program": "our DFT code", "values": {"formation energy": -2.501}, "volume_above_measured_percent": 1.5, "vCPU_hours": 0.55, "longest_run": "Our DFT code, PBEsol relaxation (44 atoms, 3×3×3 k-mesh, 6 steps): 37 s on 16 vCPUs (Intel Xeon)"}, {"method": "PBEsol", "program": "VASP 6.6.1", "values": {"formation energy": -2.501}, "volume_above_measured_percent": 1.6}, {"method": "revPBE", "program": "our DFT code", "values": {"formation energy": -2.413}, "volume_above_measured_percent": 6.3, "vCPU_hours": 0.62, "longest_run": "Our DFT code, revPBE single point with band energies (44 atoms, 3×3×3 k-mesh, bands at 34 k-points): 40 s on 16 vCPUs (AMD EPYC)"}, {"method": "RPBE", "program": "our DFT code", "values": {"formation energy": -2.423}, "volume_above_measured_percent": 7.0, "vCPU_hours": 0.69, "longest_run": "Our DFT code, RPBE single point with band energies (44 atoms, 3×3×3 k-mesh, bands at 32 k-points): 62 s on 16 vCPUs (AMD EPYC)"}], "GGAs with dispersion forces": [{"method": "BEEF-vdW", "program": "VASP 6.6.1", "values": {"formation energy": -2.52}, "volume_above_measured_percent": 5.1}, {"method": "optB86b-vdW", "program": "VASP 6.6.1", "values": {"formation energy": -2.574}, "volume_above_measured_percent": 2.7}, {"method": "optB88-vdW", "program": "VASP 6.6.1", "values": {"formation energy": -2.682}, "volume_above_measured_percent": 3.2}, {"method": "PBE+D3", "program": "our DFT code", "caution": "Some of these results are doubtful; see the notes after them.", "values": {"formation energy": -2.474}, "volume_above_measured_percent": 2.8, "vCPU_hours": 0.68, "longest_run": "Our DFT code, PBE+D3 single point with band energies (44 atoms, 3×3×3 k-mesh, bands at 23 k-points): 56 s on 16 vCPUs (Intel Xeon)"}, {"method": "rev-vdW-DF2", "program": "VASP 6.6.1", "values": {"formation energy": -2.576}, "volume_above_measured_percent": 3.0}, {"method": "revPBE+D3", "program": "our DFT code", "caution": "Some of these results are doubtful; see the notes after them.", "values": {"formation energy": -2.357}, "volume_above_measured_percent": 3.3, "vCPU_hours": 0.51, "longest_run": "Our DFT code, revPBE+D3 single point (44 atoms, 3×3×3 k-mesh, spin-polarised): 38 s on 4 vCPUs (AMD EPYC)"}, {"method": "rVV10", "program": "VASP 6.6.1", "values": {"formation energy": -2.623}, "volume_above_measured_percent": 4.7}, {"method": "vdW-DF-cx", "program": "VASP 6.6.1", "values": {"formation energy": -2.498}, "volume_above_measured_percent": 2.2}, {"method": "vdW-DF2", "program": "VASP 6.6.1", "values": {"formation energy": -2.851}, "volume_above_measured_percent": 7.8}, {"method": "vdW-DF3-opt2", "program": "VASP 6.6.1", "values": {"formation energy": -2.602}, "volume_above_measured_percent": 2.5}], "meta-GGAs": [{"method": "LAK", "program": "VASP 6.6.1", "values": {"formation energy": -2.758}, "volume_above_measured_percent": 2.8}, {"method": "MS2", "program": "VASP 6.6.1", "values": {"formation energy": -2.473}, "volume_above_measured_percent": 1.9}, {"method": "revTPSS", "program": "VASP 6.6.1", "notes": ["In our tests this functional took one or more elements, which it isn't run on, to energies that seem too low by over 0.1 eV per atom. A compound could do the same."], "values": {"formation energy": -2.4}, "volume_above_measured_percent": 3.5}, {"method": "r²SCAN", "program": "our DFT code", "values": {"formation energy": -2.656, "cohesive energy": 6.69}, "volume_above_measured_percent": 1.8, "vCPU_hours": 0.68, "longest_run": "Our DFT code, r²SCAN single point with band energies (44 atoms, 3×3×3 k-mesh, bands at 23 k-points): 2.4 min on 4 vCPUs (Intel Xeon 6975P-C)"}, {"method": "r²SCAN", "program": "VASP 6.6.1", "values": {"formation energy": -2.658, "cohesive energy": 6.67}, "volume_above_measured_percent": 1.9}, {"method": "r²SCAN", "program": "ABINIT 10.8.3", "notes": ["With this program's PAW files, the formation energies of some oxides, nitrides and fluorides lay 0.04 to 0.07 eV per atom from another program's in tests."], "values": {"formation energy": -2.639}, "volume_above_measured_percent": 1.9}, {"method": "r²SCAN+D3", "program": "our DFT code", "caution": "Some of these results are doubtful; see the notes after them.", "values": {"formation energy": -2.642}, "volume_above_measured_percent": 1.2, "vCPU_hours": 0.71, "longest_run": "Our DFT code, r²SCAN+D3 single point with band energies (44 atoms, 3×3×3 k-mesh, bands at 34 k-points): 45 s on 16 vCPUs (Intel Xeon)"}, {"method": "r²SCAN+D4", "program": "our DFT code", "values": {"formation energy": -2.668}, "volume_above_measured_percent": 1.2, "vCPU_hours": 0.67, "longest_run": "Our DFT code, r²SCAN+D4 single point (44 atoms, 3×3×3 k-mesh, spin-polarised): 41 s on 16 vCPUs (AMD EPYC)"}, {"method": "r²SCAN+rVV10", "program": "our DFT code", "values": {"formation energy": -2.646, "cohesive energy": 6.79}, "volume_above_measured_percent": 1.0, "vCPU_hours": 0.86, "longest_run": "Our DFT code, r²SCAN+rVV10 single point with band energies (44 atoms, 3×3×3 k-mesh, bands at 23 k-points): 57 s on 16 vCPUs (Intel Xeon)", "notes_on_the_results": {"notes": ["Its formation energy is from ω-Zr (space group P6/mmm, lower in r²SCAN+rVV10 than its usual form), bcc W (space group Im-3m) and O₂ molecules."]}}, {"method": "SCAN", "program": "VASP 6.6.1", "values": {"formation energy": -2.652}, "volume_above_measured_percent": 1.0}, {"method": "r²SCAN+rVV10, corrected for spin–orbit coupling", "program": "our DFT code", "structure_from": "r²SCAN+rVV10", "spin_orbit_shift_from": {"formation energy": "r²SCAN+rVV10+SOC in our DFT code"}, "values": {"formation energy": -2.636}, "vCPU_hours": 0.72, "longest_run": "Our DFT code, r²SCAN+rVV10+SOC single point with band energies (44 atoms, 3×3×3 k-mesh, bands at 12 k-points): 2.0 min on 16 vCPUs (Intel Xeon)", "notes_on_the_results": {"notes": ["Its formation energy is from ω-Zr (space group P6/mmm, lower in r²SCAN+rVV10 than its usual form), bcc W (space group Im-3m) and O₂ molecules."]}}, {"method": "r²SCAN, corrected for spin–orbit coupling", "program": "our DFT code", "structure_from": "r²SCAN", "spin_orbit_shift_from": {"formation energy": "r²SCAN+SOC in our DFT code"}, "values": {"formation energy": -2.646}, "H100_GPU_hours": 0.0024, "longest_run": "Our DFT code, r²SCAN+SOC single point with band energies (44 atoms, 3×3×3 k-mesh, bands at 12 k-points): 4 s on one H100 GPU"}], "functionals with a Hubbard U": [{"method": "PBE+U", "program": "our DFT code", "is_fitted_to_such_measurements": true, "notes": ["The reference energies of O₂, F₂, Cl₂ and each metal with a U, and most values of U, were fitted to measured formation enthalpies, which may have included this crystal's."], "values": {"formation energy": -2.631}, "volume_above_measured_percent": 4.5, "vCPU_hours": 0.81, "longest_run": "Our DFT code, PBE+U single point with band energies (44 atoms, 54 k-points, bands at 32 k-points): 68 s on 16 vCPUs (Intel Xeon)"}], "hybrid functionals": [{"method": "B3LYP", "program": "our DFT code", "values": {"formation energy": -2.757}, "volume_above_measured_percent": 3.7, "vCPU_hours": 1.3, "longest_run": "Our DFT code, r²SCAN single point (44 atoms, 3×3×3 k-mesh, spin-polarised): 2.1 min on 4 vCPUs (Intel Xeon Platinum 8259CL)"}, {"method": "HSE06", "program": "our DFT code", "values": {"formation energy": -2.516}, "volume_above_measured_percent": 1.4, "vCPU_hours": 1.1, "longest_run": "Our DFT code, r²SCAN single point (44 atoms, 3×3×3 k-mesh, spin-polarised): 2.1 min on 4 vCPUs (Intel Xeon Platinum 8259CL)"}, {"method": "HSE06", "program": "VASP 6.6.1", "values": {"formation energy": -2.528}, "volume_above_measured_percent": 1.1}, {"method": "HSE06+D3", "program": "our DFT code", "caution": "Some of these results are doubtful; see the notes after them.", "values": {"formation energy": -2.425}, "volume_above_measured_percent": -0.3, "vCPU_hours": 1.3, "longest_run": "Our DFT code, r²SCAN+rVV10 single point with band energies (44 atoms, 3×3×3 k-mesh, bands at 32 k-points): 77 s on 16 vCPUs (Intel Xeon)"}, {"method": "HSEsol", "program": "our DFT code", "values": {"formation energy": -2.527}, "volume_above_measured_percent": -0.4, "vCPU_hours": 2.9, "longest_run": "Our DFT code, HSEsol relaxation (44 atoms, 4 k-points, 6 steps): 4.0 min on 16 vCPUs (AMD EPYC)"}, {"method": "PBE0", "program": "our DFT code", "values": {"formation energy": -2.523}, "volume_above_measured_percent": 1.4, "vCPU_hours": 1.1, "longest_run": "Our DFT code, r²SCAN single point (44 atoms, 3×3×3 k-mesh, spin-polarised): 2.1 min on 4 vCPUs (Intel Xeon Platinum 8259CL)"}, {"method": "r²SCAN0", "program": "our DFT code", "values": {"formation energy": -2.616}, "volume_above_measured_percent": 0.1, "vCPU_hours": 1.2, "longest_run": "Our DFT code, r²SCAN single point (44 atoms, 3×3×3 k-mesh, spin-polarised): 2.1 min on 4 vCPUs (Intel Xeon Platinum 8259CL)"}, {"method": "r²SCANh", "program": "our DFT code", "values": {"formation energy": -2.639}, "volume_above_measured_percent": 1.1, "vCPU_hours": 1.3, "longest_run": "Our DFT code, r²SCAN single point with band energies (44 atoms, 3×3×3 k-mesh, bands at 32 k-points): 3.0 min on 4 vCPUs (Intel Xeon Platinum 8488C)"}, {"method": "HSE06, corrected for spin–orbit coupling", "program": "our DFT code", "structure_from": "HSE06", "spin_orbit_shift_from": {"formation energy": "r²SCAN+SOC in our DFT code"}, "values": {"formation energy": -2.506}, "vCPU_hours": 3.2, "longest_run": "Our DFT code, HSE06+SOC single point with band energies (44 atoms, 2×2×2 k-mesh, bands at 2 k-points): 5.2 min on 32 vCPUs (AMD EPYC)"}]}, "without_a_value": [{"methods": ["AM05 in VASP"], "why": "It gave no result. The electrons did not reach self-consistency."}, {"methods": ["r²SCAN-L in VASP"], "why": "Our set-up doesn't run it."}, {"methods": ["OFR2 in VASP"], "why": "Our set-up doesn't run it."}], "notes_on_the_results": {"notes_on_several_methods": [{"methods": ["PBE+D3", "revPBE+D3", "r²SCAN+D3", "HSE06+D3"], "note": "D3's coefficients change steeply with this crystal's size, which may have given it a false cell, energy, modulus or magnetic order."}, {"methods": ["r²SCAN", "r²SCAN, corrected for spin–orbit coupling"], "note": "Its formation energy is from ω-Zr (space group P6/mmm, lower in r²SCAN than its usual form), bcc W (space group Im-3m) and O₂ molecules."}]}}